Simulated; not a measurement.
{"formula": "IrMoO6", "space_group": "P2_1/c", "property": "relaxed structure and formation energy", "method": {"name": "r²SCAN", "program": "Our DFT code, and our DFT code for spin–orbit coupling, in r²SCAN's locally collinear form", "known_error": "On oxides and halides in our tests, it missed measured formation enthalpies by 0.07 eV per atom and volumes by 1% on average. Its competing phases and elements may have used any of our builds. Put on one zero, their energies agreed within 0.13 meV per atom in nine of ten, but about one magnetic run in fifty ended in another state."}, "notes": ["The values with spin–orbit coupling rest on a further run, with no atom moved and the spins started along c. All the others leave it out. In our tests on six compounds, our DFT code and VASP differed by 0.01 eV per atom on average in the coupling's effect on the formation energy.", "The hull is built from a list of measured and predicted phases of these elements, in the same method. Most of those were relaxed by a learned potential and then loosely by DFT, which in a few left the potential's cell as it was.", "In our tests the cohesive energies of 22 transition metals missed by 0.4 eV per atom on average, and a compound carries its elements' errors in proportion.", "The states at the Fermi level are averaged over about 0.1 eV.", "A label such as O1 counts that element's sites, in the structure's order.", "The formation energy is relative to fcc Ir, bcc Mo and O₂ molecules.", "Our list of phases has no other structure of this formula, so none was compared.", "The relaxed crystal is itself among the listed phases, one from the Materials Project.", "Without a U, r²SCAN can turn an insulating oxide or halide with moments into a metal.", "The magnetic orders were compared without spin–orbit coupling, which is strong on Ir, and can change which is lowest.", "r²SCAN can give a metal moments that are too large, or that the real one lacks, and can choose the wrong order."], "caution": "Some of these results are doubtful; see the notes after them.", "values": {"formation_energy_eV_per_atom": -1.271, "energy_above_hull_meV_per_atom": 123, "cohesive_energy_eV_per_atom": 5.0, "band_gap_eV": 0.0, "states_at_fermi_level_per_eV_per_atom": 0.15, "unenhanced_sommerfeld_coefficient_mJ_per_K2_per_mol_of_atoms": 0.36, "density_g_per_cm3": 6.27, "volume_Å3_per_atom": 12.71, "magnetic_order": "antiferromagnetic", "kind_of_order_is_decided_in_this_method": true, "net_moment_μB_per_formula_unit": 0.0, "formation_energy_with_spin_orbit_eV_per_atom": -1.284, "band_gap_with_spin_orbit_eV": 0.0, "states_at_fermi_level_with_spin_orbit_per_eV_per_atom": 0.2, "dimensions_of_bonding": 3, "is_polar": false, "nearest_neighbours_Å": {"Ir–O": 1.88, "Mo–O": 1.89}, "neighbours": {"Ir": "6 O at 1.88 Å [IrO₆ octahedron]", "Mo": "6 O at 1.89 Å [MoO₆ octahedron]", "O1": "1 Ir at 1.88 Å and 1 Mo at 1.89 Å (Ir–O–Mo 158°)", "O2": "1 Ir at 1.88 Å and 1 Mo at 1.89 Å (Ir–O–Mo 157°)", "O3": "1 Ir at 1.88 Å and 1 Mo at 1.89 Å (Ir–O–Mo 162°)"}, "shortest_distances_of_other_pairs_Å": {"Ir–Mo": 3.7}, "lowest_mixture_of_other_formulas": [{"formula": "MoO3", "space_group": "P2_1/c", "share_of_atoms": 0.5, "formation_energy_eV_per_atom": -2.069, "structure_is_from": "the Materials Project"}, {"formula": "IrO2", "space_group": "P4_2/mnm", "share_of_atoms": 0.375, "formation_energy_eV_per_atom": -0.949, "structure_is_from": "the Materials Project"}, {"formula": "O2", "space_group": "C2/m", "share_of_atoms": 0.125, "formation_energy_eV_per_atom": -0.028, "structure_is_from": "the Materials Project"}], "energy_above_that_mixture_meV_per_atom": 123}, "structure": {"cell": {"a": 5.203, "b": 5.255, "c": 9.076, "beta": 124.97}, "sites": [["Ir", "2a", 0, 0, 0], ["Mo", "2d", 0.5, 0, 0.5], ["O", "4e", 0.1799, 0.2101, 0.472], ["O", "4e", 0.2625, 0.709, 0.4718], ["O", "4e", 0.3053, 0.0081, 0.2494]], "relaxed_in": "r²SCAN", "before_relaxation": {"source": "a calculated one from the Alexandria database", "space_group": "P2_1/c", "cell": {"a": 5.346, "b": 5.354, "c": 9.3, "beta": 125.08}, "sites": [["Ir", "2a", 0, 0, 0], ["Mo", "2d", 0.5, 0, 0.5], ["O", "4e", 0.2033, 0.2183, 0.4875], ["O", "4e", 0.2688, 0.7164, 0.4874], ["O", "4e", 0.2735, 0.0028, 0.2486]]}}, "notes_on_the_results": {"notes": ["DFT reaches this structure both by itself and after a learned potential has taken the relaxation's first steps. Its relaxation looked for no distortion of lower symmetry, except any that an order of spins or orbitals brings. A separate calculation of its harmonic phonons, in the same method, gave an imaginary mode. That may mean that the crystal would distort at 0 K, but in a metal or a magnet it can also be only an error of that calculation. These values are for the structure as given.", "Through its 6 O, Ir shares corners with 6 Mo. Through its 6 O, Mo shares corners with 6 Ir.", "The MoO₃ in the mixture lies 28 meV per atom below a measured form, which is in space group Pnma (COD 9014987).", "Its electrons could fill whole bands, but these overlap the next by at least 1.32 eV.", "The run with the coupling was started afresh, and also from larger moments. The starts ended within 0.1 meV per atom of each other, and the first is given. The spins' common axis was held where it started, and another may be lower in energy.", "With spin–orbit coupling, Ir's spin density can point many ways within each atom, and r²SCAN has no unique form for that. The run with it takes the locally collinear form, which follows the spin's direction at each point. The gap and Ir's spin can depend strongly on that choice, and on the code. The projected form, which is our DFT code's default and takes only the spin along one axis, tends to give narrower gaps, and the multicollinear form wider ones. None is known to be the most accurate. We haven't tested this form's energies or densities of states against another code."]}, "run_times": {"relaxation_and_ground_state": ["The learned potential PET-MAD, first guess at the structure, which DFT may not use (16 atoms): 15 s on 4 vCPUs (Intel Xeon).", "Our DFT code, r²SCAN single point, 22 runs: from 7 s (16 atoms, 150 k-points, light settings) to 1.9 min (32 atoms, 75 k-points, spin-polarised, light settings) on 4 vCPUs, summing to 13 min.", "Our DFT code, r²SCAN single point, 4 runs (32 atoms, spin-polarised, light settings): from 4 s (75 k-points) to 4 s (80 k-points) on one H100 GPU, summing to 14 s.", "Our DFT code, r²SCAN single point (32 atoms, 80 k-points, spin-polarised, light settings): 44 s on 16 vCPUs (AMD EPYC).", "Our DFT code, r²SCAN relaxation, 3 runs (16 atoms): from 13 s (200 k-points, 7 steps) to 66 s (72 k-points, spin-polarised, 10 steps) on 16 vCPUs, summing to 1.8 min.", "Our DFT code, r²SCAN relaxation, 4 runs (16 atoms): from 40 s (200 k-points, 6 steps) to 1.8 min (200 k-points, spin-polarised, 6 steps) on 4 vCPUs, summing to 4.8 min.", "Our DFT code, r²SCAN relaxation (16 atoms, 420 k-points, spin-polarised, 6 steps): 6 s on one H100 GPU.", "Our DFT code, r²SCAN single point (16 atoms, 140 k-points, spin-polarised, light settings): 4.9 min on 4 vCPUs (Intel Xeon).", "Our DFT code, r²SCAN single point (32 atoms, 80 k-points, spin-polarised, light settings): 65 s on 16 vCPUs (Intel Xeon).", "Our DFT code, r²SCAN single point with band energies (16 atoms, 420 k-points, bands at 535 k-points, spin-polarised): 60 s on 16 vCPUs (Intel Xeon).", "Our DFT code, r²SCAN single point (16 atoms, 96 k-points, with the density of states on a finer mesh, spin-polarised): 6.8 min on 4 vCPUs (Intel Xeon).", "Our DFT code, r²SCAN+SOC single point, 2 runs (16 atoms, 96 k-points, with the density of states on a finer mesh): 24 min to 2.9 h each on 4 vCPUs (Intel Xeon).", "Together these used 16 vCPU-hours and 20 s of an H100."]}}